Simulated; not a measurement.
{"material": "amorphous Ta₉₄Ga₆ oxide", "nominal_atomic_percent": {"Ga": 1.74, "O": 70.93, "Ta": 27.33}, "how_its_cells_were_made": "The learned potential PET-MAD-S 1.6 cooled 6 melts of about 102 atoms (starting temperature 4200 to 4500 K) at 92 to 99 K/ps, with its pressure corrected to DFT's, to 45% of their starting temperature, and then to 300 K in a few ps. VASP, in r²SCAN+rVV10 without spin, then relaxed each glass's atoms and volume at 0 K. Springs kept the hot anions from pairing. So fast a quench leaves more disorder than a real glass has, and the composition may really crystallise or unmix.", "cells": 6, "density": {"method": "The volume that VASP's r²SCAN+rVV10 gave after the learned potential's quench.", "known_error": "It was 4% from the measured density (root mean square) in 45 oxide glasses and dense films.", "g_per_cm3": 7.12}, "thermal_conductivity": {"method": "Calculated by the harmonic theory of Allen and Feldman, in r²SCAN+rVV10 without spin, by our plane-wave PAW DFT code. That relaxed each cell's atoms again at its volume, to 0.003 eV/Å, and found its force constants by perturbation theory, at 500 eV and Γ. They were interpolated to 4×4×4 wavevectors, with the long-ranged forces of the Born charges. A mode's diffusivity sums its couplings to the others by the heat flux, and we gave that sum's delta function a Gaussian's standard deviation of 1 to 1.1 meV, which is four spacings of the lower half of the modes. The modes have Bose–Einstein statistics, and the structure is frozen at every temperature. Anharmonicity, the long free paths of sound waves, any electrons' heat and a film's interfaces are left out.", "known_error": "It usually reads low, and it failed its check on films. For about 55 bulk oxide glasses at room temperature, it gave a median 0.8 of the measured value, and 0.65 to 1.1 for eight in ten. About a quarter of those were measured as diffusivities, which we multiplied by our own heat capacities. For 19 oxide and nitride films the median was 0.8 too, but that range was 0.5 to 1.6, and it predicted the changes between one laboratory's films no better than assuming none. In–Zn and In–Ga–Zn oxides read 0.45 to 0.75, and no oxide of Hf or Zr could be checked. Other temperatures are nearly unchecked, and the cold values can be much lower still, as Si₃N₄'s was at 100 K.", "numerical_tests": "In tests on three to fourteen oxide cells each, other k-points, a higher cutoff or HSE06 moved the value at 300 K by under 2%. Twice the atoms moved Al₂O₃'s by 2%, and SiO₂'s by −1 ± 8%. VASP's force constants, with our own sum, agreed within 3% in two cells.", "cautions": ["Some of these results are doubtful; see the notes after them."], "at_300_k_w_per_m_k": 0.651, "its_standard_error_over_the_cells": 0.04, "by_cell_at_300_k_w_per_m_k": {"1": 0.562, "2": 0.792, "3": 0.728, "4": 0.567, "5": 0.61, "6": 0.647}, "thermal_diffusivity_at_300_k_mm2_per_s": 0.306, "by_temperature_w_per_m_k": {"100 K": 0.352, "150 K": 0.467, "200 K": 0.548, "250 K": 0.607, "300 K": 0.651, "400 K": 0.709, "500 K": 0.744, "600 K": 0.766}, "notes_on_the_results": {"cautions": ["In cell 2, some interpolated modes away from Γ are imaginary, and are left out."]}}, "minimum_thermal_conductivity": {"method": "Cahill and Pohl's formula, for comparison, with the speeds of sound from Voigt's averages of VASP's r²SCAN+rVV10 elastic constants. For those a learned potential proposed how the ions follow a strain.", "known_error": "For about 75 oxides and nitrides, the value at 300 K was a median 1.0 times the measured one, and 0.7 to 1.6 for eight in ten. Such cells' Young's moduli average about a fifth under the measured ones, so the speeds are probably a tenth low.", "longitudinal_and_transverse_speeds_km_per_s": [3.91, 2.18], "at_300_k_w_per_m_k": 0.73, "at_high_temperature_w_per_m_k": 0.78}, "thermodynamics": {"method": "Our harmonic sums over the same r²SCAN+rVV10 modes of our DFT code, at constant volume.", "known_error": "They weren't checked against measurements. They leave out anharmonicity, expansion, the glass transition and the configurational entropy.", "heat_capacity_j_per_g_k": {"100 K": 0.131, "150 K": 0.191, "200 K": 0.237, "250 K": 0.271, "300 K": 0.297, "400 K": 0.333, "500 K": 0.353, "600 K": 0.367}, "vibrational_entropy_at_300_k_j_per_k_and_mole_of_atoms": 20.6, "zero_point_energy_mev_per_atom": 71.4}, "vibrations": {"method": "Our sums over the same harmonic r²SCAN+rVV10 modes and Allen–Feldman diffusivities of our DFT code, with the cells pooled. A participation ratio is 1 where all atoms share a mode's energy equally.", "known_error": "They weren't checked against measurements. In four cells of various glasses, VASP's wavenumbers agreed within about 5 cm⁻¹ (root mean square). So small a cell describes the lowest band poorly, and overstates a localised mode's participation ratio.", "columns": ["per cent of the modes", "their mean diffusivity in mm²/s", "per cent of the conductivity at 300 K", "their mean participation ratio at Γ", "per cent of the infrared intensity at Γ, by the Born charges of every cell"], "by_wavenumber_per_cm": {"0 to 100": [11.6, 0.498, 25.3, 0.26, 0.7], "100 to 200": [17.7, 0.334, 25.2, 0.36, 5.0], "200 to 300": [16.5, 0.299, 19.5, 0.39, 12.2], "300 to 400": [13.6, 0.265, 12.7, 0.34, 11.2], "400 to 500": [11.8, 0.174, 6.3, 0.24, 9.8], "500 to 600": [6.4, 0.149, 2.4, 0.14, 15.0], "600 to 700": [8.5, 0.24, 4.3, 0.19, 28.7], "700 to 800": [4.4, 0.189, 1.4, 0.17, 10.5], "800 to 900": [3.8, 0.349, 1.7, 0.22, 3.9], "900 to 1000": [4.6, 0.248, 1.2, 0.17, 2.5], "1000 to 1100": [0.9, 0.054, 0.0, 0.08, 0.4]}}, "dielectric_response": {"method": "Perturbation theory in r²SCAN+rVV10 by our DFT code, on a shifted 2×2×2 mesh, with the ions' part from the harmonic modes at Γ. One soft mode can dominate that part in a cell, so these are medians over every cell.", "known_error": "These weren't themselves checked against measurements. In 356 oxide cells both constants were a median 2% above those of a method in VASP, whose static constant erred by about 25% against measured oxides. That one was 1.6 to 1.8 times too high for five of nine films with much La or Zr, and only 0.4 to 0.6 of the four highest measured constants, those of Nb₂O₅, SrTa₂O₆, LaLuO₃ and a bismuth borate.", "electronic_dielectric_constant": 4.07, "static_dielectric_constant": 18.0, "mean_born_charges_e": {"Ga": 3.3, "O": -2.43, "Ta": 6.11}}, "run_times": ["r²SCAN+rVV10 relaxation, perturbation theory with a field and Allen–Feldman sums in our DFT code, 6 runs (97 to 103 atoms): 549 to 818 s each on 16 vCPUs (AMD EPYC)."]}